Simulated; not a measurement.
{"formula": "Rb2K2O(NO2)2", "space_group": "Immm", "property": "elastic stiffness", "method": {"name": "r²SCAN, from the stresses under small strains with the atoms relaxed, at 0 K", "program": "dft", "known_error": "In our tests of r²SCAN on semiconductors and insulators without moments, the bulk modulus was typically 6% from the measured one (167 crystals), and the shear modulus 4%, mostly too high (57). The strained cells have tetrahedra with Blöchl's correction."}, "caution": "Some of these results are doubtful; see the notes after them.", "values": {"bulk_modulus_GPa": null, "shear_modulus_GPa": null, "young_modulus_GPa": null, "poisson_ratio": null, "elastically_stable": null, "elastic_constants_GPa": null, "density_g_per_cm3": 2.61}, "structure": {"cell": {"a": 5.137, "b": 5.359, "c": 16.503}, "sites": [["Rb", "4i", 0, 0, 0.1644], ["K", "2b", 0, 0.5, 0.5], ["K", "2d", 0.5, 0, 0.5], ["N", "4i", 0, 0, 0.3843], ["O", "2a", 0, 0, 0], ["O", "8l", 0, 0.1989, 0.3438]], "relaxed_in": "r²SCAN", "starting_structure": "a calculated one, made by putting other elements into a structure from the Materials Project or the Crystallography Open Database and relaxing it with the learned potential PET-OMat"}, "ground_state": {"method": "r²SCAN", "program": "dft", "energy_above_hull_meV_per_atom": 46, "magnetic_order": "none"}, "notes_on_the_results": {"notes": ["A strain of about 1% moves atoms by up to 0.53 Å, too far for the stresses to be taken as linear in it, so there are no reliable elastic constants. The crystal is very soft along that motion, or unstable. Atoms of the site N move furthest, one of them roughly along a, under the strain ε₂ = −1%, ε₅ = +1.5% (x along a and y in the plane of a and b).", "A linear fit to the stresses all the same gives, in GPa, C₁₁ = 41.5, C₁₂ = 11.4, C₁₃ = 8.1, C₂₂ = 41.4, C₂₃ = 6.2, C₃₃ = 41.0, C₄₄ = 5.1, C₅₅ = −40.9, C₆₆ = −7.2 (atoms relaxed under strains of about 1%, x along a and y in the plane of a and b). By those the crystal would be mechanically unstable, but such a fit can't show that it is. These numbers may be far off, and don't count as results.", "The remaining notes are on the crystal's structure and ground state.", "In r²SCAN, a gap as narrow as this crystal's is often half the real one, or less."]}, "run_times": {"this_property": ["r²SCAN relaxation in a fixed cell for the elastic constants, 6 runs (11 atoms, 13×13×13 k-mesh): from 25 s (6 steps) to 83 s (11 steps) on 16 vCPUs, summing to 3.9 min."]}}